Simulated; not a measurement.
{"formula": "Y4Pd2Cu", "space_group": "R-3m", "property": "orbital make-up of the electronic states", "method": {"name": "r²SCAN, with Löwdin's projections of the states", "program": "our DFT code", "known_error": "In our tests on 61 crystals, our DFT code and VASP agreed within 0.05 eV on a centre and 1 point on a share nine times in ten, but another choice of orbitals often changes a share by 10 to 60% of itself, and typically moves a centre by 0.1 eV, or by 0.3 for an early metal's d and 0.7 for a metal's p."}, "notes": ["Our DFT code projects the states on free atoms' orbitals, made orthogonal by Löwdin's method, and our own script averages over energy, so counts and shares are approximate.", "A shell's centre is the mean energy of the middle 80% of its filled states, over all its element's atoms, and its marks are the means around their 10% and 90% points. Its count includes its share of the bonds, so a formally empty shell has one too.", "Energies are from the Fermi level, and states are counted down to −12 eV, or −17 for Y 4d. A shell may have gaps between its marks, so its centre is a mean and needn't be a level. Weight in a distant band can pull a mark far out, and the centre too.", "Densities of states are of both spins, and are converged to about 5%, except beside narrow peaks and in dips. Those at the Fermi level are averaged over about 0.1 eV, so beside a steep edge they take in its tail.", "The rest of the states lies in shells that aren't named, such as most elements' outer s, or in no orbital, as between the atoms. Most metals' empty p shells aren't projected on, so their neighbours' counts and shares take in part of that weight.", "The d shell of Y is wide enough to take in part of the neighbours' states, so its weight in the filled states and at the Fermi level can be too high."], "values": {"filled_shells": {"Y 4d": {"electrons_per_atom": 2.0, "centre_eV": -1.97, "lower_mark_eV": -4.0, "upper_mark_eV": -0.2}, "Pd 4d": {"electrons_per_atom": 9.2, "centre_eV": -3.62, "lower_mark_eV": -4.0, "upper_mark_eV": -2.9}, "Cu 3d": {"electrons_per_atom": 9.7, "centre_eV": -3.13, "lower_mark_eV": -3.8, "upper_mark_eV": -2.7}}, "states_at_the_fermi_level_per_eV_per_atom": 0.6, "mean_states_per_eV_per_atom_in_ranges_from_the_fermi_level": {"−1.5 to 0 eV": 0.56, "−0.3 to 0 eV": 0.73, "0 to 0.3 eV": 0.61, "0 to 1.5 eV": 1.03}, "shares_at_the_fermi_level_percent": {"Y 4d": 68, "Pd 4d": 5, "Cu 3d": 3, "the rest": 24}, "states_at_the_fermi_level_per_eV_per_atom_of_its_element": {"Y 4d": 0.71, "Pd 4d": 0.1, "Cu 3d": 0.13}}, "structure": {"cell": {"a": 4.906, "c": 24.026}, "sites": [["Y", "6c", 0, 0, 0.125], ["Y", "6c", 0, 0, 0.3751], ["Pd", "6c", 0, 0, 0.2496], ["Cu", "3a", 0, 0, 0]], "relaxed_in": "r²SCAN", "starting_structure": "a calculated one from the Alexandria database"}, "ground_state": {"method": "r²SCAN", "program": "our DFT code", "energy_above_hull_meV_per_atom": 80, "magnetic_order": "none"}, "notes_on_the_results": {"notes": ["Within 1.5 eV of the Fermi level the density of states, per eV and atom and averaged over about 0.1 eV, is highest (1.52) at +0.95 eV. It stays above half of that from +0.28 to +1.48 eV. Within 1.5 eV of the Fermi level it is lowest (0.27) at −1.15 eV."]}, "run_times": {"this_property": ["Our DFT code, r²SCAN single point with density of states (7 atoms, 9×9×9 k-mesh, 16×16×16 k-mesh for the density of states): 21 s on 16 vCPUs (AMD EPYC)."]}}